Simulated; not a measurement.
{"property": "how strain changes a point defect's energies", "host": "bcc Mo", "formula": "Mo", "defect": "Cd on a site of Mo", "symbol": "Cd_Mo", "method": "Plane-wave PAW DFT, in a supercell of 128 sites with 6×6×6 k-points, Methfessel–Paxton smearing of 0.2 eV and the defect's own symmetry, at 0 K and without vibrations, dispersion or spin–orbit coupling. It started on that site and was rattled and relaxed, and no other site was searched. PBEsol relaxed the atoms to 0.005 eV/Å without strain, and to 0.01 at each strain of the series. r²SCAN and RPBE each moved the atoms again, without strain. Each method has its own lattice and elastic constants, and its cutoff's middle is 390 eV in PBEsol, 450 eV in r²SCAN and 390 eV in RPBE. Each relaxed cell was searched for lower electronic states of that symmetry. A strained one starts from the unstrained structure and magnetic order, so another form may come lower under strain. Dipoles come from the stress less the perfect supercell's, averaged over the defect's own symmetry.", "known_error": "On about 4×4×4 k-points the main method (PBEsol, or RPBE in Fe, Co and Ni) missed 63 measured volumes of solutes and vacancies in elemental metals by just over 25% of their mean size on average, with every clear sign right, which narrowly fails a mark that was set beforehand. It was worst in iron and for both vacancies that were checked, whose contractions came out about twice the measured ones. No compound was checked. The series' departures from straight lines depend on the k-mesh, and are unsure.", "definitions": "Strain and stress are positive in tension. The conventional cell's a lies along x and its b in the plane of x and y, and tensors are listed as xx, yy, zz, yz, xz and xy. The elastic dipole is minus the formation energy's slope in the strain, with the atoms' chemical potentials fixed. The relaxation volume is that energy's slope in the pressure, where 1 Å³ is 6.24 meV/GPa. It's the crystal's change of volume at a fixed number of sites. An atom's listed neighbours are only its nearest, and may leave out bonds that are over about a tenth longer. Under biaxial strain the crystal is a film on the named plane with a free face, and under uniaxial stress a bar along the named direction with free sides, both by linear elasticity.", "notes": [], "host_crystal": {"space_group": "Im-3m", "a_b_c_Å": {"PBEsol": [3.13, 3.13, 3.13], "r²SCAN": [3.151, 3.151, 3.151], "RPBE": [3.175, 3.175, 3.175]}, "volume_per_atom_Å3": {"PBEsol": 15.33, "r²SCAN": 15.64, "RPBE": 16.0}, "bulk_modulus_GPa": {"PBEsol": 280, "r²SCAN": 272, "RPBE": 249}, "elastic_constants_in_PBEsol_GPa": {"C11": 498, "C12": 171, "C44": 106}}, "structure_in_PBEsol": {"point_group_within_0.04_Å": "m-3m", "in_words": "One Cd has 8 Mo at 2.78 Å and 6 Mo at 3.11 Å, and lies on a site of Mo, which in the perfect crystal has 8 neighbours at a mean 2.71 Å.", "nearest_atoms_Å": ["Cd 0.00 0.00 0.00", "Mo 1.61 1.61 -1.61", "Mo -1.61 -1.61 -1.61", "Mo -1.61 -1.61 1.61", "Mo -1.61 1.61 -1.61", "Mo 1.61 1.61 1.61", "Mo 1.61 -1.61 -1.61", "Mo 1.61 -1.61 1.61", "Mo -1.61 1.61 1.61", "Mo 3.11 0.00 0.00", "Mo -3.11 0.00 0.00", "Mo 0.00 3.11 0.00", "Mo 0.00 0.00 3.11", "Mo 0.00 -3.11 0.00", "Mo 0.00 0.00 -3.11"]}, "Bader_charges_and_volumes_in_PBEsol": "Cd -0.27 e and 15.7 Å³", "elastic_dipole_eV": {"PBEsol": [5.0, 5.0, 5.0, 0.0, 0.0, 0.0], "r²SCAN": [5.1, 5.1, 5.1, 0.0, 0.0, 0.0], "RPBE": [5.6, 5.6, 5.6, 0.0, 0.0, 0.0]}, "relaxation_volume_Å3": {"PBEsol": 2.8, "r²SCAN": 3.0, "RPBE": 3.6}, "slopes_of_the_formation_energy": {"meV_per_%_of_biaxial_strain": {"(1 1 0)": {"PBEsol": -54, "r²SCAN": -56, "RPBE": -62}}, "meV_per_%_of_strain_under_uniaxial_stress": {"[1 0 0]": {"PBEsol": -24, "r²SCAN": -26, "RPBE": -28}}}, "agreement_of_the_methods": "Each of the defect's volumes and slopes has 3 methods. Of the 3 that aren't close to zero, they agree on every sign, and their range is a median 13% of the largest size.", "series_in_PBEsol": {"hydrostatic_pressure": {"volume_change_%": [-1.5, 0.0, 1.5], "pressure_GPa": [4.34, 0.0, -4.06], "defect": {"change_in_formation_energy_meV": [73, 0, -76], "mean_distance_from_Cd_to_its_14_nearest_Mo_Å": [2.905, 2.921, 2.938]}}, "biaxial_strain_on_(1 1 0)": {"strain_%": [-2.0, -1.0, 0.0, 1.0, 2.0], "stress_GPa": [-10.17, -4.84, 0.0, 4.36, 8.28], "volume_change_per_unit_strain": 1.09, "defect": {"change_in_formation_energy_meV": [108, 55, 0, -54, -112], "mean_distance_from_Cd_to_its_14_nearest_Mo_Å": [2.898, 2.91, 2.921, 2.933, 2.946]}}, "uniaxial_stress_along_[1 0 0]": {"strain_%": [-1.0, 0.0, 1.0], "stress_GPa": [-4.2, 0.0, 4.0], "volume_change_per_unit_strain": 0.49, "defect": {"change_in_formation_energy_meV": [18, 0, -30], "mean_distance_from_Cd_to_its_14_nearest_Mo_Å": [2.916, 2.921, 2.927]}}}, "run_times": ["PBEsol relaxation, in the DFT code (128 atoms): 68 s on 32 vCPUs (AMD EPYC).", "PBEsol relaxation and search for lower states of the perfect supercell, in the DFT code (128 atoms): 113 s on 32 vCPUs (AMD EPYC).", "PBEsol relaxation and search for lower states, in the DFT code (128 atoms): 671 s on 32 vCPUs (AMD EPYC).", "PBEsol relaxations and searches for lower states under strain of the perfect supercell, in the DFT code, 3 runs (128 atoms): 189 to 1,262 s each on 32 vCPUs (AMD EPYC).", "PBEsol relaxations and searches for lower states under strain, in the DFT code, 3 runs (128 atoms): 1,491 to 3,151 s each on 32 vCPUs (AMD EPYC, Intel Xeon).", "r²SCAN relaxation and search for lower states of the perfect supercell, in the DFT code (128 atoms): 97 s on 32 vCPUs (AMD EPYC).", "r²SCAN relaxation and search for lower states, in the DFT code (128 atoms): 620 s on 32 vCPUs (AMD EPYC).", "RPBE relaxation and search for lower states of the perfect supercell, in the DFT code (128 atoms): 63 s on 32 vCPUs (AMD EPYC).", "RPBE relaxation and search for lower states, in the DFT code (128 atoms): 352 s on 32 vCPUs (AMD EPYC)."]}